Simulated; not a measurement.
{"material": "amorphous SiO₂/largely crystalline HfO₂ with an oxide layer of 75% Ti and 25% Ta", "family": "dipole layers between amorphous silica and largely crystalline hafnia", "design": {"dopant": "Ti", "codopant": "Ta", "share": 25}, "added_cations_1e14_per_cm2": {"Ta": 1.81, "Ti": 5.44}, "method": "Learned potentials made this structure. NEP89 quenched the two films, and PET-MAD relaxed them, and then, with every mass set to 25 u, melted the middle of the stack at 5000 K, held it at 3200 K for 4.5 ps, cooled it to 1400 K in 9 ps and then to 100 K, and relaxed it. r²SCAN at 500 eV (PAW, Γ point, dipole correction) then relaxed it for up to 12 steps, towards 0.12 eV/Å. Atoms tagged 0 stayed where the potentials put them, and those tagged 2 moved as one body. The undoped stacks' and crystalline oxides' values were calculated beforehand in the DFT code, with the same PAW files. A threshold shift is the vacuum step of a blank, which is the same stack with a layer of HfO₂, less this stack's.", "check_against_measurements": "This method missed its check: for six elements, differences between mean shifts were 0.32 V off, where 0.25 was allowed and predicting no change gives 0.44. That supports a large change's direction, and not its size. The other quantities are unchecked. Measured with Ti alone, in other stacks: about +0.25 V for 1 nm of its oxide (Maeng et al., Applied Physics Letters 96, 082905, 2010).", "limits": "There is no silicon channel, gate metal or fixed charge, and the layer was put at the interface by hand. The potentials have no explicit long-range electrostatics. PET-MAD's energies favour large dipoles more than r²SCAN's do, so it probably exaggerates differences between layers. The slab's free faces can set its gap. The melt's height is fixed by an assumed volume for each oxide, which the added thickness mostly repeats.", "note": "This is one small glass. Its step scatters from glass to glass by 0.6 to 1.2 V, depending on the layer, so only the mean of many is a prediction. A state's shares are as the DFT code divides it among the atoms, and another division would give other shares.", "zero_of_the_shifts": "The blank only adds HfO₂ to HfO₂, which should shift nothing, yet its vacuum step lies 0.26 ± 0.05 V from that of the stack with no layer, for an unknown cause. So the zero of these shifts is unsure by about that much, and those from the blank were mostly more negative than the measured ones.", "threshold_shift_of_all_cells_V": {"mean": -0.002, "standard_error": 0.066, "cells": 128, "mean_from_the_stack_with_no_layer": 0.263}, "r2SCAN": {"vacuum_step_hafnia_less_silica_eV": -0.674, "slab_gap_eV": 1.854, "highest_filled_state_shares": {"Si": 0.0, "O": 0.96, "Hf": 0.04, "Ti": 0.0, "Ta": 0.0}, "lowest_empty_state_shares": {"Si": 0.01, "O": 0.18, "Hf": 0.01, "Ti": 0.8, "Ta": 0.0}, "threshold_shift_V": -0.932, "largest_force_left_eV_per_angstrom": 0.106, "dopants": {"Ta": {"effective_coordination_number": 4.51, "oxygen_bond_angstrom": 1.896, "share_of_its_oxygens_on_Si": 0.2, "share_of_its_oxygens_on_Hf": 0.6}, "Ti": {"effective_coordination_number": 4.51, "oxygen_bond_angstrom": 1.886, "share_of_its_oxygens_on_Si": 0.35, "share_of_its_oxygens_on_Hf": 0.65}}, "Si_O_Si_bridges": 42, "oxygens_on_one_Si": 12, "O_O_bonds": 0}, "structure_from_the_learned_potentials": {"cell_angstrom": [10.5, 10.5, 29.0], "elements": "Si Si O O Si O O Si O Si Si Si O O O O Si Si O O O O Si O O O O O Si O Si O O O O O Si O Si O Si O O O O O O O O O Si O Si Si Si Si O Si O O O O O Si Si O O O O O O Si O Hf O Hf O O O O O O O O O Hf O Hf Hf O O O O O O Hf Hf O Hf Hf O O O O O O Hf Hf O Hf Hf Hf O O Hf O Hf O O Hf O Hf O O Hf Hf O Hf O O O O O O Hf O O O O Hf O Hf O O O O Ti O O O O Ti Ti O O O Ta Ti Ta Ti O O O O O O O O Ti", "tags": "0110000100011010001011010101101001010110101110000001011100011110110101012221211111212112122112121111211222211121222122222222121122211122112211111111111111111111111111111", "positions_angstrom": [[4.136, 7.156, 6.261], [5.82, 8.99, 11.123], [7.435, 2.053, 10.635], [8.192, 3.64, 8.58], [0.783, 10.255, 5.913], [3.46, 0.611, 8.945], [5.888, 6.121, 8.48], [2.163, 5.627, 11.017], [10.328, 5.417, 7.858], [1.398, 2.364, 6.407], [1.23, 7.497, 5.832], [4.608, 9.327, 14.034], [7.319, 8.487, 10.748], [1.045, 3.868, 5.983], [2.438, 2.791, 9.826], [9.166, 0.664, 8.778], [3.33, 0.616, 7.338], [4.938, 7.411, 8.877], [3.528, 7.99, 14.09], [4.761, 0.127, 6.799], [5.625, 2.326, 12.64], [4.577, 6.983, 16.418], [5.347, 4.935, 7.458], [2.971, 0.957, 11.653], [4.253, 4.158, 8.367], [5.448, 8.95, 12.71], [7.31, 9.97, 7.014], [1.262, 6.121, 9.771], [8.897, 8.144, 10.862], [4.71, 5.647, 6.142], [8.456, 3.211, 10.157], [0.608, 2.029, 7.788], [0.932, 1.259, 5.278], [1.039, 0.59, 9.948], [3.703, 7.352, 7.82], [3.58, 4.92, 10.671], [5.804, 9.42, 7.082], [4.982, 2.591, 10.214], [8.434, 4.242, 13.024], [8.168, 1.87, 6.633], [10.466, 1.506, 9.174], [9.794, 10.191, 6.51], [7.767, 4.169, 18.716], [5.715, 0.116, 10.869], [2.679, 6.991, 11.686], [0.265, 6.257, 5.389], [1.03, 7.616, 7.462], [5.348, 8.243, 6.014], [2.071, 10.156, 6.932], [5.714, 8.797, 8.586], [7.937, 3.423, 7.006], [9.988, 2.683, 10.164], [8.584, 0.428, 7.256], [2.521, 1.192, 10.13], [3.835, 3.607, 9.783], [2.263, 7.699, 13.025], [6.418, 3.913, 6.829], [10.377, 4.962, 6.296], [2.784, 7.264, 5.404], [4.812, 7.821, 10.469], [9.666, 9.517, 11.301], [8.412, 4.298, 11.389], [2.963, 2.621, 13.803], [0.256, 6.779, 8.627], [5.945, 1.704, 11.159], [9.057, 7.167, 12.145], [2.973, 2.084, 6.708], [9.577, 7.56, 9.461], [0.846, 8.879, 5.062], [8.599, 2.799, 13.685], [8.918, 4.305, 6.051], [2.556, 1.123, 13.23], [3.508, 0.255, 23.874], [10.128, 7.253, 22.41], [5.994, 2.003, 22.11], [8.84, 6.892, 14.101], [5.992, 5.502, 22.118], [1.625, 8.036, 16.27], [0.209, 2.1, 18.083], [5.418, 4.598, 17.308], [0.332, 4.978, 17.983], [7.332, 5.243, 13.658], [0.743, 9.001, 22.118], [9.574, 6.963, 16.164], [0.741, 5.504, 22.124], [4.512, 7.31, 18.498], [10.253, 0.338, 20.104], [2.215, 2.004, 23.502], [4.102, 3.82, 18.681], [8.757, 3.752, 23.879], [8.718, 2.008, 21.915], [7.061, 7.422, 14.853], [8.409, 1.801, 16.442], [3.471, 2.01, 21.918], [7.634, 0.787, 18.868], [10.128, 3.753, 22.407], [1.285, 5.313, 19.859], [0.709, 7.2, 20.267], [6.128, 5.632, 15.587], [1.157, 1.985, 19.962], [5.993, 9.002, 22.115], [0.11, 9.17, 18.155], [2.668, 3.001, 17.325], [3.469, 9.001, 21.922], [3.506, 3.752, 23.877], [8.715, 5.502, 21.922], [2.214, 5.502, 23.507], [8.818, 5.784, 17.708], [1.476, 4.629, 12.144], [1.385, 9.138, 19.806], [2.214, 9.001, 23.506], [9.478, 0.412, 18.055], [8.757, 0.256, 23.869], [8.755, 7.253, 23.88], [7.463, 9.001, 23.503], [6.926, 6.861, 17.277], [10.131, 0.253, 22.402], [6.316, 3.752, 23.928], [3.466, 5.502, 21.92], [7.465, 2.004, 23.499], [3.506, 7.252, 23.875], [4.881, 0.254, 22.404], [6.318, 0.255, 23.928], [1.066, 3.751, 23.934], [7.056, 5.42, 20.24], [7.463, 5.502, 23.505], [1.543, 6.528, 13.926], [2.799, 6.618, 15.631], [1.068, 0.254, 23.928], [1.065, 7.255, 23.938], [6.315, 7.253, 23.931], [1.844, 4.861, 15.663], [5.057, 0.24, 20.315], [3.171, 5.693, 18.613], [4.877, 3.752, 22.403], [8.717, 8.999, 21.92], [5.394, 4.014, 20.195], [5.62, 6.866, 20.077], [0.743, 2.005, 22.115], [4.878, 7.251, 22.404], [9.989, 8.583, 14.326], [6.947, 3.108, 17.167], [8.281, 9.408, 16.864], [10.497, 3.836, 20.367], [1.525, 9.048, 12.73], [8.925, 0.275, 13.719], [10.438, 8.669, 16.27], [0.386, 3.008, 15.163], [3.013, 8.39, 18.986], [2.467, 3.571, 19.896], [8.454, 6.563, 19.434], [1.098, 4.52, 13.927], [10.351, 9.856, 12.93], [5.613, 9.152, 17.953], [5.882, 3.02, 15.338], [0.921, 0.956, 13.426], [5.836, 0.366, 18.754], [6.783, 8.552, 16.428], [9.534, 1.563, 14.898], [4.764, 3.267, 14.002], [2.297, 0.439, 19.746], [3.574, 0.084, 13.965], [7.883, 4.669, 16.199], [10.393, 0.174, 16.058], [5.294, 2.026, 17.993], [4.485, 5.072, 14.394], [9.807, 5.03, 13.688], [5.54, 9.5, 15.312], [1.074, 3.497, 16.941]]}, "structure_after_r2SCAN": {"cell_angstrom": [10.5, 10.5, 29.0], "elements": "Si Si O O Si O O Si O Si Si Si O O O O Si Si O O O O Si O O O O O Si O Si O O O O O Si O Si O Si O O O O O O O O O Si O Si Si Si Si O Si O O O O O Si Si O O O O O O Si O Hf O Hf O O O O O O O O O Hf O Hf Hf O O O O O O Hf Hf O Hf Hf O O O O O O Hf Hf O Hf Hf Hf O O Hf O Hf O O Hf O Hf O O Hf Hf O Hf O O O O O O Hf O O O O Hf O Hf O O O O Ti O O O O Ti Ti O O O Ta Ti Ta Ti O O O O O O O O Ti", "tags": "0110000100011010001011010101101001010110101110000001011100011110110101012221211111212112122112121111211222211121222122222222121122211122112211111111111111111111111111111", "positions_angstrom": [[4.136, 7.156, 6.261], [5.853, 9.005, 11.077], [7.485, 2.015, 10.617], [8.192, 3.64, 8.58], [0.783, 10.255, 5.913], [3.46, 0.611, 8.945], [5.888, 6.121, 8.48], [2.204, 5.636, 10.974], [10.328, 5.417, 7.858], [1.398, 2.364, 6.407], [1.23, 7.497, 5.832], [4.674, 9.334, 13.996], [7.351, 8.514, 10.703], [1.045, 3.868, 5.983], [2.477, 2.793, 9.852], [9.166, 0.664, 8.778], [3.33, 0.616, 7.338], [4.938, 7.411, 8.877], [3.628, 7.98, 14.003], [4.761, 0.127, 6.799], [5.661, 2.252, 12.607], [4.71, 6.938, 16.282], [5.347, 4.935, 7.458], [3.007, 0.929, 11.64], [4.253, 4.158, 8.367], [5.52, 9.016, 12.666], [7.31, 9.97, 7.014], [1.28, 6.124, 9.744], [8.914, 8.133, 10.82], [4.71, 5.647, 6.142], [8.477, 3.196, 10.139], [0.608, 2.029, 7.788], [0.932, 1.259, 5.278], [1.05, 0.593, 9.951], [3.703, 7.352, 7.82], [3.634, 4.94, 10.652], [5.804, 9.42, 7.082], [5.046, 2.616, 10.188], [8.499, 4.192, 12.974], [8.168, 1.87, 6.633], [10.474, 1.496, 9.172], [9.794, 10.191, 6.51], [7.854, 4.085, 18.618], [5.72, 0.116, 10.772], [2.719, 7.019, 11.597], [0.265, 6.257, 5.389], [1.03, 7.616, 7.462], [5.348, 8.243, 6.014], [2.071, 10.156, 6.932], [5.714, 8.797, 8.586], [7.937, 3.423, 7.006], [10.013, 2.682, 10.153], [8.584, 0.428, 7.256], [2.533, 1.19, 10.134], [3.872, 3.608, 9.791], [2.348, 7.704, 12.96], [6.418, 3.913, 6.829], [10.377, 4.962, 6.296], [2.784, 7.264, 5.404], [4.844, 7.815, 10.467], [9.739, 9.479, 11.22], [8.421, 4.296, 11.345], [3.0, 2.615, 13.749], [0.256, 6.779, 8.627], [5.984, 1.684, 11.113], [9.076, 7.147, 12.085], [2.973, 2.084, 6.708], [9.56, 7.546, 9.415], [0.846, 8.879, 5.062], [8.712, 2.73, 13.57], [8.918, 4.305, 6.051], [2.605, 1.104, 13.215], [3.436, 0.116, 23.695], [10.056, 7.113, 22.231], [5.922, 1.864, 21.931], [8.945, 6.847, 14.046], [5.92, 5.363, 21.938], [1.771, 7.983, 16.156], [0.368, 1.989, 17.937], [5.564, 4.555, 17.216], [0.408, 4.889, 17.864], [7.386, 5.159, 13.62], [0.67, 8.862, 21.939], [9.689, 6.909, 16.078], [0.668, 5.364, 21.944], [4.568, 7.242, 18.35], [10.26, 0.245, 19.937], [2.143, 1.864, 23.323], [4.178, 3.73, 18.454], [8.684, 3.612, 23.7], [8.645, 1.869, 21.736], [7.168, 7.374, 14.75], [8.56, 1.76, 16.307], [3.398, 1.871, 21.739], [7.693, 0.852, 18.66], [10.055, 3.613, 22.228], [1.365, 5.179, 19.725], [0.779, 7.06, 20.098], [6.246, 5.556, 15.492], [1.238, 1.86, 19.865], [5.92, 8.862, 21.936], [0.194, 9.08, 18.022], [2.816, 2.928, 17.037], [3.396, 8.861, 21.742], [3.434, 3.613, 23.698], [8.642, 5.362, 21.743], [2.142, 5.362, 23.328], [8.913, 5.714, 17.62], [1.529, 4.621, 12.076], [1.448, 9.002, 19.687], [2.142, 8.862, 23.326], [9.558, 0.348, 17.926], [8.684, 0.116, 23.69], [8.683, 7.113, 23.701], [7.391, 8.862, 23.324], [7.049, 6.788, 17.156], [10.059, 0.114, 22.223], [6.243, 3.612, 23.749], [3.393, 5.362, 21.741], [7.393, 1.864, 23.32], [3.433, 7.112, 23.696], [4.808, 0.114, 22.225], [6.245, 0.115, 23.749], [0.993, 3.612, 23.755], [7.056, 5.318, 20.09], [7.391, 5.362, 23.326], [1.637, 6.516, 13.837], [2.928, 6.552, 15.516], [0.996, 0.114, 23.749], [0.993, 7.115, 23.759], [6.243, 7.114, 23.752], [1.89, 4.845, 15.556], [5.106, 0.178, 20.135], [3.24, 5.602, 18.399], [4.805, 3.613, 22.224], [8.645, 8.859, 21.741], [5.401, 3.877, 20.023], [5.608, 6.766, 19.947], [0.671, 1.865, 21.936], [4.806, 7.111, 22.225], [10.101, 8.521, 14.224], [7.085, 3.009, 17.082], [8.358, 9.364, 16.762], [10.566, 3.696, 20.209], [1.639, 9.072, 12.667], [8.988, 0.202, 13.615], [10.588, 8.604, 16.171], [0.47, 2.98, 15.059], [3.06, 8.294, 18.817], [2.525, 3.425, 19.63], [8.473, 6.482, 19.338], [1.166, 4.481, 13.863], [10.424, 9.794, 12.848], [5.717, 9.056, 17.862], [5.989, 3.026, 15.245], [0.966, 0.928, 13.404], [5.914, 0.302, 18.59], [6.88, 8.482, 16.33], [9.667, 1.489, 14.765], [4.822, 3.241, 13.951], [2.335, 0.285, 19.658], [3.628, 0.087, 13.97], [8.01, 4.585, 16.119], [10.499, 0.095, 15.938], [5.352, 1.937, 17.787], [4.535, 5.039, 14.328], [9.87, 4.993, 13.603], [5.624, 9.478, 15.259], [1.181, 3.406, 16.834]]}, "run_times": ["melt and quench of 2 cells with the learned potential PET-MAD, 64 runs (169 atoms): 2,321 to 8,262 s each on 4 vCPUs (AMD EPYC, Intel Xeon).", "r²SCAN relaxation, 128 runs (169 atoms): 108 to 1,834 s each on 16 vCPUs (AMD EPYC, Intel Xeon).", "HSE06 single point, 4 runs (169 atoms): 456 to 996 s each on 16 vCPUs (AMD EPYC, Intel Xeon)."]}